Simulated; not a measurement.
{"material": "amorphous Sb₂₉Ge₁₀Se₆₁", "nominal_atomic_percent": {"Ge": 10.0, "Sb": 29.0, "Se": 61.0}, "how_its_cells_were_made": "A learned potential (a NEP) cooled 6 melts of about 100 atoms (starting temperature 1200 K) at 0.7 K/ps, under 0.3 GPa, and another, PET-MAD, annealed them. VASP, in r²SCAN+rVV10 without spin, then relaxed each glass's atoms and volume at 0 K. The melts were cooled under a load, which was chosen to bring six trial glasses near their measured densities. So fast a quench leaves more disorder than a real glass has, and the composition may really crystallise or unmix.", "cell": "Number 2 of 6. One cell's values scatter about the glass's.", "atoms_in_the_cell": {"Ge": 10, "Sb": 30, "Se": 62}, "structure": {"method": "A learned potential's quench, last relaxed in r²SCAN+rVV10 by our DFT code.", "cubic_cell_side_angstrom": 14.546, "positions_angstrom": {"Ge": [[10.91, 4.77, 9.66], [1.39, 5.71, 6.46], [1.15, 8.47, 13.26], [2.26, 2.45, 11.55], [7.72, 0.97, 5.17], [1.1, 11.49, 0.45], [6.69, 7.31, 8.36], [11.29, 13.15, 11.41], [6.9, 5.53, 1.82], [3.66, 11.92, 6.53]], "Sb": [[10.52, 6.67, 12.61], [3.96, 3.46, 0.68], [10.04, 12.04, 5.23], [0.4, 12.87, 6.86], [7.71, 13.02, 12.25], [14.34, 6.51, 9.64], [11.91, 1.44, 9.18], [9.31, 9.09, 1.85], [11.64, 2.79, 13.39], [3.78, 7.27, 11.42], [9.48, 7.96, 5.86], [7.47, 2.23, 13.36], [0.01, 3.66, 3.18], [3.99, 14.47, 9.83], [0.55, 1.0, 0.06], [3.06, 13.2, 2.67], [12.35, 7.01, 5.31], [11.94, 1.21, 5.3], [5.83, 10.18, 12.92], [5.18, 8.82, 5.5], [4.46, 9.53, 1.48], [14.08, 10.57, 10.8], [7.83, 14.3, 1.94], [1.84, 9.36, 7.05], [7.01, 11.18, 8.26], [10.63, 5.4, 2.03], [3.82, 5.5, 3.94], [8.19, 2.47, 8.26], [4.28, 3.82, 8.97], [11.99, 11.88, 0.74]], "Se": [[3.73, 10.81, 3.59], [2.15, 1.75, 1.99], [5.53, 13.19, 7.37], [9.33, 4.62, 11.45], [8.62, 5.19, 3.6], [7.22, 10.41, 5.68], [0.49, 12.72, 2.38], [0.3, 10.68, 5.46], [6.31, 6.54, 6.18], [9.75, 11.71, 2.67], [8.91, 8.15, 8.43], [10.19, 4.16, 7.5], [10.88, 9.72, 14.41], [2.77, 5.7, 1.62], [2.74, 6.29, 8.29], [0.91, 9.18, 0.98], [11.21, 9.91, 6.12], [2.01, 3.76, 5.2], [6.42, 5.5, 9.79], [11.62, 7.78, 2.81], [6.75, 10.7, 0.82], [2.49, 13.93, 5.59], [9.3, 14.01, 10.42], [6.64, 2.83, 6.19], [10.7, 13.57, 13.72], [11.48, 10.97, 10.52], [1.79, 2.28, 9.27], [8.19, 10.5, 11.86], [5.79, 7.87, 3.1], [12.36, 13.18, 4.87], [6.42, 13.83, 4.09], [13.59, 1.5, 7.28], [6.44, 4.47, 13.96], [5.83, 7.59, 13.03], [9.53, 2.74, 0.39], [12.86, 2.04, 1.09], [12.22, 4.48, 4.4], [8.94, 6.75, 0.26], [13.57, 8.45, 12.21], [3.95, 4.19, 11.52], [5.87, 1.69, 9.94], [14.04, 12.1, 13.36], [11.71, 6.98, 9.66], [5.27, 9.25, 8.86], [12.44, 5.31, 13.69], [5.59, 12.53, 10.77], [0.63, 3.15, 13.13], [5.91, 0.93, 0.52], [1.43, 7.49, 4.92], [2.1, 11.82, 8.63], [1.98, 6.29, 13.02], [3.16, 0.44, 12.35], [14.2, 1.25, 4.0], [14.11, 8.87, 8.47], [13.8, 5.25, 7.37], [5.35, 3.52, 2.91], [12.83, 3.54, 10.37], [13.22, 14.41, 10.81], [3.29, 12.21, 0.06], [9.0, 0.23, 7.05], [9.02, 1.62, 3.31], [2.56, 9.74, 11.86]]}}, "density": {"method": "The volume that VASP's r²SCAN+rVV10 gave after the learned potential's quench.", "known_error": "It was about 4% under the measured density in 32 chalcogenide glasses and films.", "g_per_cm3": 5.0}, "thermal_conductivity": {"method": "Calculated by the harmonic theory of Allen and Feldman, in r²SCAN+rVV10 without spin, by our plane-wave PAW DFT code. That relaxed the cell's atoms again at its volume, to 0.003 eV/Å, and found its force constants by perturbation theory, at 300 eV and Γ. They were interpolated to 4×4×4 wavevectors, with the long-ranged forces of the Born charges. A mode's diffusivity sums its couplings to the others by the heat flux, and we gave that sum's delta function a Gaussian's standard deviation of 0.34 meV, which is four spacings of the lower half of the modes. The modes have Bose–Einstein statistics, and the structure is frozen at every temperature. Anharmonicity, the long free paths of sound waves, any electrons' heat and a film's interfaces are left out.", "known_error": "It usually reads low, and it failed its check on changes. For about 35 chalcogenide glasses and films at room temperature, it gave a median of about 0.75 of the measured value, and 0.6 to 1.15 for eight in ten. Most bulk selenides read about 0.7, as did Ge₂Sb₂Te₅, the best-measured film, while one laboratory's films and two Te-rich glasses mostly read high. It followed the changes among bulk Ge–Ga–Se glasses, but among like tellurides it did worse than assuming none. Other temperatures are unchecked, and many such glasses soften or crystallise below 600 K.", "at_300_k_w_per_m_k": 0.178, "along_x_y_and_z_at_300_k_w_per_m_k": [0.183, 0.177, 0.173], "by_temperature_w_per_m_k": {"100 K": 0.16, "150 K": 0.17, "200 K": 0.174, "250 K": 0.176, "300 K": 0.178, "400 K": 0.179, "500 K": 0.179, "600 K": 0.18}}, "dielectric_response": {"method": "Perturbation theory in r²SCAN+rVV10 by our DFT code, on one shifted k-point, with the ions' part from the harmonic modes at Γ. One soft mode can dominate that part in a cell.", "known_error": "These weren't checked against measurements, and defect levels in a quenched cell's gap can inflate them. In 99 chalcogenide cells the electronic constant was a median 6% above that of a method in VASP, and the static one 9%. In this cell, the program warned that the k-points may be too few for this response.", "electronic_dielectric_constant": 9.97, "static_dielectric_constant": 33.4, "mean_born_charges_e": {"Ge": 2.52, "Sb": 3.3, "Se": -2.0}}, "run_times": ["r²SCAN+rVV10 relaxation, perturbation theory with a field and Allen–Feldman sums in our DFT code (102 atoms): 1,264 s on 16 vCPUs (AMD EPYC)."]}